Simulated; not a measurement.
{"material": "Ruddlesden–Popper Ca₄Zr₃O₁₀, as a (001) film at +2% biaxial strain", "wanted": "its permittivity, soft modes and gap, as a capacitor's dielectric", "series": ["Ruddlesden–Popper Caₙ₊₁ZrₙO₃ₙ₊₁, as a (001) film at +2% biaxial strain: n changes", "Ruddlesden–Popper A₄Zr₃O₁₀, as a (001) film at +2% biaxial strain: A changes", "Ruddlesden–Popper Ca₄M₃O₁₀, as a (001) film at +2% biaxial strain: M changes", "Ruddlesden–Popper Ca₄Zr₃O₁₀, as a (001) film under biaxial strain: the strain changes"], "method": "Plane-wave PAW DFT in VASP 6.6.1 (a patched build, r10), at 0 K and without spin, in a neutral periodic cell, Ca₈Zr₆O₂₀. It has a cutoff of 600 eV, mostly the GW potentials, a correction for Pulay stress, and 16 k-points, moved a quarter of a step off Γ. The learned potential PET-MAD searched for distortions from 33 shaken starts, and PBEsol relaxed its lowest 3 minima and went on from the lowest. Each functional relaxed the atoms and the lattice itself, and went on downhill wherever a vibration at Γ was unstable, alone or with a strain, whose stiffness was taken from the learned potential. So only distortions with this cell's period were tried. The film is a bulk cell with no surfaces, which can stretch and shear out of its plane. Its strain is counted from the stress-free cell's lattice in the same functional, made tetragonal at its own volume, and is positive in tension. Force constants are by central differences: along all 99 directions in PBEsol, and along the soft and polar ones (17 in r²SCAN+rVV10 and 17 in the LDA) in the others, with PBEsol's between the rest. Optical permittivities and Born charges are by perturbation theory, which VASP doesn't have for meta-GGAs. So each permittivity that is labelled r²SCAN+rVV10 has that functional's structure and forces, but PBEsol's optical part and Born charges on that structure. For fields of 1 MV/cm, the atoms are relaxed at fixed strain under the field's forces on their zero-field Born charges, with the symmetry that the field leaves. Gaps are on a finer mesh through Γ. A hybrid's is for the r²SCAN+rVV10 structure, as PBEsol's gap there plus the hybrid's change from it on a coarse mesh. The dielectric-dependent hybrid is PBE0 with its share of exact exchange set to 1 over PBEsol's mean optical permittivity there.", "definitions": "Permittivities are relative and at fixed strain, for one domain with classical ions at 0 K, and have no part from moving walls, hopping defects or carriers. a, b and c are the conventional axes of the ideal Ruddlesden–Popper structure, as this cell deforms them. Where it shears them, values along a, b and c are along the three perpendicular directions that lie nearest to them. A mean is a third of the trace. A numerical range is for every force constant being 0.1 eV/Å² stiffer or softer, and a permittivity is given as over a value where a direction that carries a dipole is too flat to resolve. The permittivity between two fields is the change in electric displacement over the change in field, each applied to the relaxed cell. An axis's soft mode is the lowest transverse vibration that gives at least a tenth of the ions' permittivity along it, or else the one that gives most. Where several give about a tenth, a slight change in the forces can change which that is. Even with no strain, a film's plane can split equal vibrations, and so their share. A negative frequency is an imaginary one. A polar distortion is one that allows a polarisation which the ions on their ideal sites wouldn't, and may be only a dopant's off-centring. Shifts are from the nearest ideal sites, less the anions' mean shift. Their polarisation has no part from the electrons, and includes that of the atoms that move around a dopant or vacancy, which isn't ferroelectricity. Space groups hold within 0.012 Å, and coordinations are Hoppe's effective ones. A cell's framework is the bonds of the cations on Zr's sites, up to 1.3 times each one's mean length. The cell counts as its phase while it keeps most of the ideal framework's bonds, gains few others, and keeps roughly its shape, so it may be tilted, distorted, or rebuilt around a dopant.", "known_errors": ["Against measurements, where the first method is judged by marks that were set beforehand. In these checks alone, a cell with any polar distortion counts as having a 1/ε of 0, since none of the measured crystals is ferroelectric.", "1/ε of zirconates, hafnates, scandates and like perovskites at room temperature, in r²SCAN+rVV10, PBEsol and the LDA: 22 values are off by a mean 10%, 13% and 11%, or with signs −2.5%, −8% and −2.3% (mark 20%). That passes.", "1/ε between undoped oxides or their axes, in r²SCAN+rVV10, PBEsol and the LDA: 20 changes are off by 23%, 24% and 26% of their mean size (mark 50%); the sign is right in 20, 20 and 20 of 20 (mark 80%). That passes. Scored again afterwards, with each polar cell's own permittivity: 20 changes are off by 24%, 26% and 26% of their mean size; the sign is right in 20, 19 and 20 of 20.", "Anatase's soft mode under strain, with no measurement on strained rutile, in r²SCAN+rVV10, PBEsol and the LDA: 3 changes are off by 113%, 121% and 62% of their mean size (mark 50%); the sign is right in 3, 3 and 3 of 3 (mark 100%). That misses.", "The permittivity in a field has no check against measurements for such oxides.", "Undoped oxides' soft modes at room temperature, in r²SCAN+rVV10, PBEsol and the LDA: 11 values are off by a mean 17%, 27% and 15%, or with signs −14%, −27% and −9% (mark 15%). That misses.", "Lattice constants from rutile to RuO₂, IrO₂ and SnO₂, in r²SCAN+rVV10, PBEsol and the LDA: 6 changes are off by 10%, 17% and 16% of their mean size (mark 20%); the sign is right in 6, 6 and 6 of 6 (mark 100%). That passes.", "Undoped oxides' lattice constants at room temperature, in r²SCAN+rVV10, PBEsol and the LDA: 12 values are off by a mean 0.2%, 0.3% and 1.2%, or with signs −0.2%, −0.3% and −1.2% (mark 0.5%). That passes.", "Undoped oxides' optical permittivity, which for the first method is PBEsol's on its structure, in r²SCAN+rVV10, PBEsol and the LDA: 7 values are off by a mean 15%, 16% and 15%, or with signs 15%, 16% and 15% (mark 10%). That misses.", "Undoped oxides' gaps, mostly optical ones, in HSE06, the dielectric-dependent hybrid, r²SCAN+rVV10, PBEsol and the LDA: 18 values are off by a mean 8%, 6%, 29%, 42% and 40%, or with signs −2.6%, 3.0%, −29%, −42% and −40% (mark 10%); 11 changes are off by 38%, 20%, 38%, 48% and 43% of their mean size (mark 50%); the sign is right in 10, 11, 10, 9 and 10 of 11 (mark 80%). That passes.", "A ferroelectric cell's permittivity is that of one frozen domain. So a dopant or strain that makes it more polar can lower it here, and yet raise it at room temperature, by bringing the Curie point nearer. No such permittivity has a check against measurements.", "A finer k-mesh moved a soft mode's force constant by up to 0.1 eV/Å² in rutile, anatase and SrTiO₃, which is about 3% of a permittivity of 100, and 30% of one of 1,000. Equivalent axes can differ by as much. Four cases were repeated whole on finer meshes, which moved their gaps by under 1%.", "In the first 63 repeats in Quantum ESPRESSO, with other potentials, PBEsol's 1/ε differed by a median 3%. Soft crystals differed more: KTaO₃'s permittivity was about 330 here and 2,500 there, and BaO's 109 and 75.", "The learned potential slightly favours polar forms. Of the first 135 cells that were searched again from another seed, two ended lower, by 1 and 4 meV per formula unit. "], "doubts": ["Some of these results are doubtful; see the notes after them."], "static_permittivity_normal_to_the_film": {"r²SCAN+rVV10": 22.1, "LDA": 22.6}, "static_permittivity_along_a_b_c": {"r²SCAN+rVV10": [32.2, 32.2, 22.1], "LDA": [30.5, 30.5, 22.6]}, "mean_static_permittivity": {"r²SCAN+rVV10": 28.8, "LDA": 27.9}, "optical_permittivity_along_a_b_c": {"LDA": [4.46, 4.46, 4.34]}, "normal to the film": {"static_permittivity's_numerical_range": {"r²SCAN+rVV10": [21.2, 23.1], "LDA": [21.5, 24.0]}, "permittivity_between_fields_of_±1_MV_per_cm": {"r²SCAN+rVV10": 22.2, "LDA": 22.6}, "energy_stored_in_each_field_J_per_cm3": {"r²SCAN+rVV10": [0.92, 0.96], "LDA": [0.95, 0.96]}}, "soft_mode_along_a_b_c_per_cm": {"r²SCAN+rVV10": [203, 203, 139], "LDA": [181, 181, 73]}, "its_share_of_the_ions'_permittivity": {"r²SCAN+rVV10": [0.07, 0.07, 0.14], "LDA": [0.09, 0.09, 0.17]}, "gap_eV": {"r²SCAN+rVV10": 4.39, "LDA": 3.86, "HSE06": 5.49, "dielectric-dependent hybrid": 6.02}, "dielectric-dependent_hybrid's_share_of_exact_exchange": 0.227, "space_group": {"r²SCAN+rVV10": "Pc, with a polar distortion", "PBEsol": "Pc, with a polar distortion", "LDA": "Pc, with a polar distortion"}, "a_b_c_A": {"r²SCAN+rVV10": [4.103, 4.103, 27.399], "LDA": [4.059, 4.059, 27.041]}, "angles_deg": {"r²SCAN+rVV10": [90.2, 90.2, 90.0], "LDA": [90.3, 90.3, 90.0]}, "volume_per_formula_unit_A3": {"r²SCAN+rVV10": 230.68, "LDA": 222.75}, "mean_angle_at_the_anions_that_join_octahedra_deg": {"r²SCAN+rVV10": 147.4, "LDA": 146.5}, "as_a_film": {"normal_along_a_b_c": [0.0, 0.0, 1.0], "mean_stress_in_the_plane_GPa": {"r²SCAN+rVV10": 4.6, "LDA": 4.8}, "energy_over_the_stress-free_cell_meV_per_formula_unit": {"r²SCAN+rVV10": 204.4, "LDA": 210.6}}, "what_explains_them_in_r²SCAN+rVV10": {"by_element": {"Ca": {"mean_bond_A": 2.407, "shortest_bond_A": 2.225, "coordination": 5.6, "largest_shift_A": 0.45}, "Zr": {"mean_bond_A": 2.108, "shortest_bond_A": 2.04, "coordination": 5.9, "largest_shift_A": 0.24}, "O": {"largest_shift_A": 0.76}}, "framework's_bonds": {"ideal": 36, "lost": 0, "new": 0}, "valence_edge": {"over_the_mean_potential_at_the_oxygen_cores_eV": 121.44, "elements'_shares": {"O": 0.94}}, "conduction_edge": {"over_the_mean_potential_at_the_oxygen_cores_eV": 125.83, "elements'_shares": {"Zr": 0.86, "Ca": 0.08, "O": 0.06}}}, "changes": {"from": "Ruddlesden–Popper Ca₄Zr₃O₁₀, as a (001) film at 0% biaxial strain", "1000 over the static permittivity normal to the film": {"r²SCAN+rVV10": 5.6, "LDA": 8.0, "methods_agree_on_the_sign": "yes"}, "1000 over the mean static permittivity": {"r²SCAN+rVV10": -2.6, "LDA": -0.7, "methods_agree_on_the_sign": "yes"}, "the permittivity between fields of ±1 MV/cm normal to the film": {"r²SCAN+rVV10": -3.0, "LDA": -4.9, "methods_agree_on_the_sign": "yes"}, "the gap, in eV": {"r²SCAN+rVV10": -0.22, "LDA": -0.21, "HSE06": -0.22, "dielectric-dependent hybrid": -0.2, "methods_agree_on_the_sign": "yes"}}, "notes_on_the_results": {"doubts": ["In PBEsol the cell is polar, so its permittivity may be a frozen ferroelectric's, and far from that at room temperature."]}, "run_times": ["a search with the learned potential PET-MAD, 2 runs (34 atoms): 143 to 174 s each on 16 vCPUs (AMD EPYC).", "PBEsol relaxation in VASP, 7 runs (34 atoms): 211 to 472 s each on 32 vCPUs (AMD EPYC, Intel Xeon).", "PBEsol forces on displaced atoms in VASP, 14 runs (34 atoms): 768 to 1,641 s each on 32 vCPUs (AMD EPYC, Intel Xeon).", "r²SCAN+rVV10 relaxation in VASP, 2 runs (34 atoms): 942 to 1,479 s each on 32 vCPUs (Intel Xeon).", "PBEsol permittivity and Born charges by perturbation theory in VASP, 3 runs (34 atoms): 1,649 to 2,199 s each on 32 vCPUs (AMD EPYC, Intel Xeon).", "r²SCAN+rVV10 forces on displaced atoms in VASP, 14 runs (34 atoms): 553 to 1,210 s each on 32 vCPUs (AMD EPYC, Intel Xeon).", "r²SCAN+rVV10 relaxation under constant forces in VASP, 2 runs (34 atoms): 1,682 to 1,999 s each on 32 vCPUs (AMD EPYC, Intel Xeon).", "r²SCAN+rVV10 levels on a fine mesh in VASP (34 atoms): 343 s on 32 vCPUs (AMD EPYC).", "PBEsol relaxation under constant forces in VASP, 2 runs (34 atoms): 247 to 254 s each on 32 vCPUs (Intel Xeon).", "PBEsol levels on a fine mesh in VASP, 3 runs (34 atoms): 149 to 215 s each on 32 vCPUs (AMD EPYC, Intel Xeon).", "LDA relaxation in VASP, 2 runs (34 atoms): 193 to 445 s each on 32 vCPUs (AMD EPYC, Intel Xeon).", "LDA forces on displaced atoms in VASP, 6 runs (34 atoms): 266 to 1,178 s each on 32 vCPUs (AMD EPYC, Intel Xeon).", "LDA permittivity and Born charges by perturbation theory in VASP (34 atoms): 2,126 s on 32 vCPUs (Intel Xeon).", "LDA relaxation under constant forces in VASP, 2 runs (34 atoms): 284 to 321 s each on 32 vCPUs (Intel Xeon).", "LDA levels on a fine mesh in VASP (34 atoms): 201 s on 32 vCPUs (AMD EPYC).", "HSE06 single point in VASP, 2 runs (34 atoms): 1,060 to 1,534 s each on 32 vCPUs (AMD EPYC, Intel Xeon).", "dielectric-dependent hybrid single point in VASP (34 atoms): 1,409 s on 32 vCPUs (Intel Xeon)."]}